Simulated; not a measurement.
{"formula": "PrOCl", "space_group": "P4/nmm", "property": "lattice thermal conductivity", "of": {"temperature_K": 600}, "method": {"name": "the phonons' Boltzmann equation with three-phonon, four-phonon and isotope scattering, and wave-like tunnelling between branches, on forces from r²SCAN", "program": "Our DFT code, phono3py 4.13 and FourPhonon 1.3, with our own scripts for the force constants", "known_error": "In our test of r²SCAN near 300 K on 7 crystals with such strongly damped phonons, it was typically a factor of 1.4 from the measured value, and mostly too low."}, "notes": ["The conductivity is a mean over directions, for the perfect lattice as it is at 0 K, whether or not that survives to this temperature.", "The force constants were fitted to the forces in 108 randomly displaced supercells, with Born charges found by perturbation theory in our DFT code with r²SCAN.", "The strongest bonds set the cubic forces' share, which says little of a loosely held atom.", "The carriers' medians are weighted by the heat that each mode carries, and that of the free path needn't be the product of the other two. These medians follow whichever modes still carry the heat, so more scattering can raise them.", "The carriers' speed along a direction is only its part that way, and the figures that name no direction are of the mean.", "Branches are counted from the lowest at each wavevector.", "The phonons' mesh has 2,025 wavevectors, and a listed mode's share of the heat is that of all its equivalent wavevectors together. The modes nearest Γ also stand for the longer waves that the mesh misses, so their shares, and those of the lowest frequencies, depend on the mesh. The four-phonon rates are sampled at random, so the lifetime and share of a mode that is scattered mostly that way can be far off.", "Tunnelling between branches is in the conductivity, and is left out of the shares of the heat and of the medians.", "The grains' walls are taken to scatter every phonon. The values by axis within one grain have the bulk crystal's tunnelling.", "The 4f levels of Pr, which scatter phonons and hold heat in a real crystal, are left out.", "Wavevectors q are in the reciprocal axes of the conventional cell.", "Our tests of these vibrations against measurement had no crystal with a partly filled 4f shell in the core.", "The remaining notes are on the crystal's structure and ground state.", "Pr is calculated as trivalent, with its 4f electrons held in the core, so their moment and levels are left out. Its PAW file is pslibrary's, regenerated with an added f projector that was set by agreement with VASP.", "Pr's filled 4f level can really lie above the anions' bands, and narrow the gap greatly.", "The gap in r²SCAN is usually too narrow, unless a real 4f level lies inside it."], "caution": "Some of these results are doubtful; see the notes after them.", "structure": {"origin_choice": 2, "cell": {"a": 4.092, "c": 6.847}, "sites": [["Pr", "2c", 0.25, 0.25, 0.175], ["O", "2a", 0.75, 0.25, 0], ["Cl", "2c", 0.25, 0.25, 0.6284]], "relaxed_in": "r²SCAN", "starting_structure": "a measured one from the Crystallography Open Database"}, "values": {"conductivity_W_per_m_K": 2.9, "conductivity_by_axis_W_per_m_K": {"a": 3.7, "b": 3.7, "c": 1.1}, "isotopically_pure_conductivity_W_per_m_K": 2.9, "conductivity_in_100_nm_grains_W_per_m_K": 2.5, "conductivity_by_axis_within_one_100_nm_grain_W_per_m_K": {"a": 3.3, "b": 3.3, "c": 0.92}, "frequency_below_which_heat_is_carried_in_100_nm_grains_cm-1": {"50%": 96, "90%": 413}, "percent_of_heat_by_the_lowest_three_branches_in_100_nm_grains": 54, "lattice_thermal_diffusivity_mm2_per_s": 1.4, "isochoric_heat_capacity_MJ_per_m3_K": 2.09, "heat_carriers": {"median_free_path_nm": 4.5, "median_speed_km_per_s": 2.6, "median_lifetime_ps": 2.1, "percent_of_heat_capacity_that_carries_half_the_heat": 5.2}, "heat_carriers_along_the_best_direction": {"median_speed_km_per_s": 2.1, "median_lifetime_ps": 2.0, "percent_of_heat_capacity_that_carries_half_the_heat": 3.7}, "heat_carriers_along_the_worst_direction": {"median_speed_km_per_s": 1.7, "median_lifetime_ps": 4.3, "percent_of_heat_capacity_that_carries_half_the_heat": 0.49}, "frequency_below_which_heat_is_carried_cm-1": {"50%": 85, "90%": 408}, "percent_of_heat_by_frequency_cm-1": {"0 to 50": 27, "50 to 100": 30, "100 to 150": 12, "150 to 200": 7, "200 to 250": 0, "250 to 300": 0, "300 to 350": 2, "350 to 400": 10, "400 to 450": 8, "over 450": 3}, "percent_of_heat_by_branch": {"1": 17, "2": 24, "3": 18, "4": 1, "5": 3, "6": 3, "7 to 18": 33}, "modes_that_carry_the_most_heat": [{"branch": 3, "at": "q = (1/15, 0, 0)", "equivalent_wavevectors": 4, "frequency_cm-1": 28, "speed_km_per_s": 5.0, "lifetime_ps": 25, "percent_of_heat": 3.2}, {"branch": 2, "at": "q = (1/15, 1/15, 0)", "equivalent_wavevectors": 4, "frequency_cm-1": 23, "speed_km_per_s": 3.0, "lifetime_ps": 61, "percent_of_heat": 2.3}, {"branch": 1, "at": "q = (1/15, 0, 1/9)", "equivalent_wavevectors": 8, "frequency_cm-1": 18, "speed_km_per_s": 2.4, "lifetime_ps": 39, "percent_of_heat": 1.9}, {"branch": 3, "at": "q = (1/15, 0, 1/9)", "equivalent_wavevectors": 8, "frequency_cm-1": 36, "speed_km_per_s": 4.6, "lifetime_ps": 7.3, "percent_of_heat": 1.3}, {"branch": 2, "at": "q = (1/15, 1/15, 1/9)", "equivalent_wavevectors": 8, "frequency_cm-1": 27, "speed_km_per_s": 2.8, "lifetime_ps": 18, "percent_of_heat": 1.1}, {"branch": 2, "at": "q = (1/15, 0, 0)", "equivalent_wavevectors": 4, "frequency_cm-1": 18, "speed_km_per_s": 3.2, "lifetime_ps": 21, "percent_of_heat": 1.1}, {"branch": 2, "at": "q = (2/15, 1/15, 1/9)", "equivalent_wavevectors": 16, "frequency_cm-1": 39, "speed_km_per_s": 2.9, "lifetime_ps": 9.5, "percent_of_heat": 1.0}, {"branch": 3, "at": "q = (1/15, 1/15, 0)", "equivalent_wavevectors": 4, "frequency_cm-1": 40, "speed_km_per_s": 5.0, "lifetime_ps": 9.6, "percent_of_heat": 1.0}], "heat_capacity_weighted_anharmonic_linewidth_percent_of_frequency": 4.6, "cubic_forces_at_classical_thermal_displacements_percent_of_harmonic": 20, "four_phonon_percent_of_heat_carrying_phonons_scattering": 16, "tunnelling_percent_of_conductivity": 7}, "ground_state": {"method": "r²SCAN", "program": "our DFT code", "energy_above_hull_meV_per_atom": 0, "magnetic_order_without_4f_moments": "none"}, "notes_on_the_results": {"notes": ["The conductivity would be 23% higher without four-phonon scattering, and 2% lower in the relaxation-time approximation.", "Our own correction for the longest sound waves, which phono3py's mesh samples poorly, gives 6% of the conductivity.", "Tunnelling isn't calculated again for the mean values without four-phonon scattering, with one isotope of each element and in grains, but is held at 0.20 W/(m K).", "By the fitted force constants, the lowest optical mode at Γ is 110 cm⁻¹, moving the atoms mostly perpendicular to c, with 81% of its kinetic energy on Cl and 18% on Pr; and the lowest mode of the waves that double the cell, at Z, is 41 cm⁻¹, moving the atoms mostly perpendicular to c, with 89% of its kinetic energy on Pr.", "At 600 K its phonons are strongly damped. Heat then also shifts their frequencies, which is left out, and can change the value by a third or more.", "A separate calculation of its harmonic spectrum, by frozen waves, found no imaginary mode at its own wavevectors."]}, "run_times": {"this_property": ["Drawing of randomly displaced supercells: 1 s on 4 vCPUs (AMD EPYC).", "Our DFT code, r²SCAN single point, 112 runs: from 8 s (18 atoms, 12 k-points) to 32 s (30 atoms, 12 k-points) on 4 vCPUs (AMD EPYC), summing to 31 min.", "Our DFT code, r²SCAN DFPT permittivity and Born charges with their ground state (6 atoms, 72 k-points, 144-point k-mesh for the field's response in a reduced basis, 480-point k-mesh for the sum of the electric susceptibility): 73 s on 4 vCPUs (AMD EPYC).", "phono3py and FourPhonon, phonon Boltzmann transport with three-phonon scattering and randomly sampled four-phonon processes, after a fit of force constants to given forces (6 atoms, 2,025 three-phonon q-points): 4.0 min on 16 vCPUs (Intel Xeon).", "Together these used 3.2 vCPU-hours."]}}